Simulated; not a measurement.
{"formula": "CuO", "space_group": "P4_2/mmc", "property": "vacancy", "of": {"defect": "O vacancy", "charge": 0}, "method": {"name": "r²SCAN supercell, relaxed in a fixed cell", "program": "dft", "known_error": "In 25 pure metals the vacancy's energy was 0.3 eV from the measured one on average and up to 1.1 eV off, and O's in twelve oxides 0.8 eV and up to 1.9; no alloy or metallic compound was checked, and of magnetic compounds only two oxides, whose O vacancies were 0.3 and 0.9 eV too high."}, "notes": ["It is in an antiferromagnetic supercell of 72 atoms that repeats every 10.1 Å.", "In the compound the chemical potential of O is at most its element's, and wherever it is lower, the vacancy costs less by as much.", "Only the neutral defect was calculated, though in a crystal with a gap a charged one may cost less.", "The remaining notes are on the crystal's structure and ground state.", "A real form can lie above another if it is made at high pressure or temperature. DFT can also misrank two forms, as r²SCAN puts rutile above anatase, and hcp Co above bcc.", "r²SCAN binds monovalent Cu in oxides too weakly against divalent Cu and the metal, by about 0.1 eV for each Cu atom in our test against measurement. So it makes Cu₂O unstable against CuO and Cu, though the real one is stable.", "r²SCAN can choose the wrong magnetic order, or give one to a crystal that really has none."], "caution": "The crystal's structure or ground state is in some doubt; see the notes after the results.", "structure": {"cell": {"a": 2.894, "c": 5.141}, "sites": [["Cu", "2c", 0, 0.5, 0], ["O", "2e", 0, 0, 0.25]], "relaxed_in": "r²SCAN", "starting_structure": "a measured one from the Crystallography Open Database"}, "values": {"formation_energy_with_its_atom_put_in_its_element_eV": 2.72, "the_same_with_no_atom_moved_eV": 3.06, "element_as": "O₂ molecules", "change_of_net_moment_muB": 2.0}, "ground_state": {"method": "r²SCAN", "program": "dft", "energy_above_hull_meV_per_atom": 9, "magnetic_order": "antiferromagnetic"}, "notes_on_the_results": {"notes": ["A magnetic order or a slight distortion makes its O atoms unlike, and this is the cheapest that was calculated.", "Relaxing moves the nearest atoms: 4 Cu by 0.04 Å inwards on average.", "The crystal's gap in r²SCAN is 0.40 eV, and the vacancy leaves no level deep in it, and no free electrons or holes. Its filled levels lie in the valence band or near it, so any electrons that it frees have gone there.", "A learned potential (PET-OMat) gave DFT its first guesses, and found no other low minimum by pushing the atoms around this vacancy. Also relaxed: another O, at the same energy (its largest move is O's 0.10 Å).", "The remaining notes are on the crystal's structure and ground state.", "Its volume ends 6% larger than in the measured structure from which it began, which is beyond the usual error.", "The crystal's relaxation began in space group C2/c with 4 atoms in the primitive cell, and ended within 0.03 Å of the higher symmetry of space group P4_2/mmc.", "The crystal lies 9 meV per atom above another structure of this formula, one from the Materials Project in space group C2/c. That structure was calculated in its measured magnetic order, which our search of orders doesn't reach.", "Without a U, the gap in r²SCAN of a compound with moments on an open d shell can be several times too narrow."]}, "run_times": {"this_property": ["The learned potential PET-OMat, relaxations of a supercell with a vacancy (71 atoms, 2 defect positions): 40 s on 16 vCPUs (Intel Xeon).", "r²SCAN relaxation in a fixed cell, 5 runs (16 k-points, spin-polarised): from 8.1 min (72 atoms, 4 steps) to 21 min (71 atoms, 5 steps) on 16 vCPUs, summing to 81 min.", "r²SCAN single point, 9 runs (spin-polarised): from 46 s (8 atoms, 405 k-points) to 20 min (71 atoms, 45 k-points) on 16 vCPUs, summing to 84 min.", "r²SCAN single point (8 atoms, 144 k-points, spin-polarised): 20 s on 4 vCPUs (Intel Xeon).", "Together these used 44 vCPU-hours.", "Its runs, timed or not, include those on the perfect crystal, but not any shared ones behind its element's energy."]}}